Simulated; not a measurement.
{"formula": "WIr8", "space_group": "I4/mmm", "property": "orbital make-up of the electronic states", "method": {"name": "r²SCAN, with Löwdin's projections of the states", "program": "our DFT code", "known_error": "In our tests on 61 crystals, our DFT code and VASP agreed within 0.05 eV on a centre and 1 point on a share nine times in ten, but another choice of orbitals often changes a share by 10 to 60% of itself, and typically moves a centre by 0.1 eV, or by 0.3 for an early metal's d and 0.7 for a metal's p."}, "notes": ["Our DFT code projects the states on free atoms' orbitals, made orthogonal by Löwdin's method, and our own script averages over energy, so counts and shares are approximate.", "A shell's centre is the mean energy of the middle 80% of its filled states, over all its element's atoms, and its marks are the means around their 10% and 90% points. Its count includes its share of the bonds, so a formally empty shell has one too.", "Energies are from the Fermi level, and states are counted down to −12 eV, or −17 for W 5d. A shell may have gaps between its marks, so its centre is a mean and needn't be a level. Weight in a distant band can pull a mark far out, and the centre too.", "Densities of states are of both spins, and are converged to about 5%, except beside narrow peaks and in dips. Those at the Fermi level are averaged over about 0.1 eV, so beside a steep edge they take in its tail.", "The rest of the states lies in shells that aren't named, such as most elements' outer s, or in no orbital, as between the atoms. Most metals' empty p shells aren't projected on, so their neighbours' counts and shares take in part of that weight.", "These states are calculated without spin–orbit coupling, which would split Ir 5d and W 5d."], "values": {"filled_shells": {"W 5d": {"electrons_per_atom": 4.8, "centre_eV": -3.93, "lower_mark_eV": -7.0, "upper_mark_eV": -1.0}, "Ir 5d": {"electrons_per_atom": 7.8, "centre_eV": -3.78, "lower_mark_eV": -6.7, "upper_mark_eV": -0.9}}, "states_at_the_fermi_level_per_eV_per_atom": 0.66, "mean_states_per_eV_per_atom_in_ranges_from_the_fermi_level": {"−1.5 to 0 eV": 0.95, "−0.3 to 0 eV": 0.75, "0 to 0.3 eV": 0.7, "0 to 1.5 eV": 0.72}, "shares_at_the_fermi_level_percent": {"Ir 5d": 89, "W 5d": 4, "the rest": 7}, "states_at_the_fermi_level_per_eV_per_atom_of_its_element": {"W 5d": 0.25, "Ir 5d": 0.67}}, "structure": {"cell": {"a": 8.189, "c": 3.851}, "sites": [["W", "2a", 0, 0, 0], ["Ir", "8h", 0.3376, 0.3376, 0], ["Ir", "8i", 0.3319, 0, 0]], "relaxed_in": "r²SCAN", "starting_structure": "a calculated one, made by putting other elements into a structure from the Materials Project or the Crystallography Open Database and relaxing it with the learned potential PET-OMat"}, "ground_state": {"method": "r²SCAN", "program": "our DFT code", "energy_above_hull_meV_per_atom": 0, "magnetic_order": "none"}, "notes_on_the_results": {"notes": ["Within 1.5 eV of the Fermi level the density of states, per eV and atom and averaged over about 0.1 eV, is highest (1.15) at −1.35 eV. Within 1.5 eV of the Fermi level it is lowest (0.59) at +0.50 eV."]}, "run_times": {"this_property": ["Our DFT code, r²SCAN single point with density of states (9 atoms, 10×10×10 k-mesh, 19×19×19 k-mesh for the density of states): 33 s on 16 vCPUs (AMD EPYC)."]}}